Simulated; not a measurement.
{"formula": "InGeTaO6", "space_group": "P-31c", "property": "Seebeck coefficient against doping and temperature", "of": {"carriers": "electrons"}, "method": {"name": "Boltzmann equation at a constant relaxation time, on HSE06's bands with spin–orbit coupling, as our own script fitted them to its levels and r²SCAN's", "program": "The DFT code and BoltzTraP2 26.3.1", "known_error": "In our only tests with gaps over 1 eV in r²SCAN, on three oxides and TiCoSb, whose gaps reach 2.2 eV, it fell short of all 14 measured coefficients, typically by a third. Our checks add no k-points between the lines that a note describes, so a value can occasionally be off by several times what they show, above all where many bands cross near an edge, as in a supercell."}, "notes": ["Each mass is that of one parabolic band with as many electrons and the same conductivity or Seebeck coefficient.", "The values without an axis are for grains of all orientations side by side.", "While one sign of carrier conducts, the coefficient depends on how the relaxation time changes with energy, and not on its length. The second set of values has scattering in proportion to the density of states, which in doped crystals missed measurements by more, nearly always falling short, and sometimes had the wrong sign.", "Doping only moves the Fermi level in the static crystal's bands, which is crude at 10²¹ per cm³. Phonon drag and polarons are left out, and whether the crystal can be so doped or so heated isn't calculated.", "The remaining notes are on the crystal's structure and ground state.", "In a wide-gap oxide of Ti, V, Nb, Ta, Mo or W, the gap in r²SCAN is typically 0 to 15% below the measured edge of absorption, by our tests."], "values": {"net_doping_per_cm3": [1e+18, 1e+19, 1e+20, 1e+21], "seebeck_coefficient_microvolt_per_K": {"300 K": [-377, -189, -59, -51], "600 K": [-477, -284, -132, -91], "900 K": [-568, -373, -208, -121]}, "seebeck_coefficient_with_scattering_by_density_of_states_microvolt_per_K": {"300 K": [-329, -146, -26, 2], "600 K": [-414, -221, -53, 31], "900 K": [-472, -276, -95, 27]}, "seebeck_coefficient_by_axis_microvolt_per_K": {"a": {"300 K": [-378, -191, -62, -50], "600 K": [-482, -288, -138, -91], "900 K": [-574, -380, -214, -122]}, "c": {"300 K": [-373, -185, -50, -59], "600 K": [-464, -270, -111, -92], "900 K": [-544, -349, -183, -113]}}, "conductivity_over_relaxation_time_1e18_per_ohm_m_s": {"300 K": [0.069, 0.68, 6.0, 36], "600 K": [0.063, 0.62, 5.5, 33], "900 K": [0.053, 0.52, 4.6, 29]}, "conductivity_over_relaxation_time_by_axis_1e18_per_ohm_m_s": {"a": {"300 K": [0.077, 0.77, 7.0, 46], "600 K": [0.073, 0.72, 6.6, 42], "900 K": [0.062, 0.62, 5.6, 37]}, "c": {"300 K": [0.051, 0.49, 3.9, 17], "600 K": [0.044, 0.43, 3.4, 16], "900 K": [0.034, 0.33, 2.7, 14]}}, "fermi_level_above_the_conduction_band_bottom_eV": {"300 K": [-0.05, 0.03, 0.18, 0.42], "600 K": [-0.15, -0.03, 0.15, 0.4], "900 K": [-0.3, -0.11, 0.1, 0.36]}, "conductivity_mass_in_electron_masses": {"300 K": [0.41, 0.42, 0.47, 0.78], "600 K": [0.45, 0.45, 0.51, 0.85], "900 K": [0.53, 0.54, 0.61, 0.96]}, "seebeck_mass_in_electron_masses": {"300 K": [0.4, 0.41, 0.44, 1.7], "600 K": [0.44, 0.45, 0.55, 1.6], "900 K": [0.59, 0.61, 0.74, 1.5]}, "highest_power_factor_over_relaxation_time_1e10_W_per_m_K2_s": {"300 K": 9.5, "600 K": 28, "900 K": 43}, "doping_at_that_power_factor_per_cm3": {"300 K": 9e+20, "600 K": 1e+21, "900 K": 1e+21}, "seebeck_coefficient_at_that_power_factor_microvolt_per_K": {"300 K": -53, "600 K": -91, "900 K": -121}, "with_a_coefficient_of_at_least_100_microvolt_per_K": {"highest_power_factor_over_relaxation_time_1e10_W_per_m_K2_s": {"300 K": 2.6, "600 K": 25}, "doping_at_that_power_factor_per_cm3": {"300 K": 2e+19, "600 K": 7e+20}, "seebeck_coefficient_at_that_power_factor_microvolt_per_K": {"300 K": -135, "600 K": -100}}, "gap_of_these_bands_eV": 4.76}, "structure": {"cell": {"a": 5.074, "c": 9.168}, "sites": [["In", "2b", 0, 0, 0], ["Ge", "2c", "1/3", "2/3", 0.25], ["Ta", "2d", "2/3", "1/3", 0.25], ["O", "12i", 0.0131, 0.3636, 0.1361]], "relaxed_in": "r²SCAN", "starting_structure": "a calculated one from the Alexandria database"}, "ground_state": {"method": "r²SCAN", "program": "dft", "energy_above_hull_meV_per_atom": 75, "magnetic_order": "none"}, "notes_on_the_results": {"notes": ["The bands are r²SCAN's, corrected by a fit to HSE06's own levels at 38 k-points. Near the edges the fit misses a point that is left out of it by about 4 meV, on average.", "The bands have a gap of 4.76 eV, against a gap of 3.69 eV in r²SCAN with spin–orbit coupling.", "Within 0.3 eV of their bottom, the conduction bands have minima at Γ (one valley) and at Γ (one valley, 0.29 eV higher).", "The sums count the calculated bands' states within 1.2 eV of the band edges, with BoltzTraP2's limit on the Fermi function's argument (fd._FD_XMAX) set to 60. For the second set, our script finds the mean squared velocity at each energy in bins of 0.005 meV, on up to eight randomly shifted k-meshes.", "BoltzTraP2 interpolated the bands from 460 k-points that symmetry leaves distinct, and misses further points near the edges by about 1 meV. The crystal's lattice planes lie up to 9.2 Å apart, so each k-point near a band edge was put on a line of 16 across the zone, at right angles to those planes. As a check, the sums were repeated with lines of half as many, and with a Fourier series that is smoother from one line to the next, each time with other random shifts. That changes the given tables of Seebeck coefficients and conductivities by 3% or less, with a coefficient's size taken as at least 86 μV/K and at most 500.", "The highest power factor is sought among the dopings of 10¹⁷ to 10²¹ per cm³ that give the coefficient the carriers' own sign, and leave the Fermi level within 0.5 eV of the gap. At 600 and 900 K it is still rising at one of those limits. At 300 and 600 K its coefficient is under 100 μV/K in size, so the carriers' own conduction of heat would leave a poor thermoelectric."]}, "run_times": {"this_property": ["r²SCAN+SOC single point with band energies, 6 runs (18 atoms, 48 k-points): from 4 s (bands at 8 k-points) to 48 s (bands at 91 k-points) on 16 vCPUs, summing to 1.8 min.", "Gaussian-process model of a hybrid's correction to the bands, 3 runs: 1 s each on 4 vCPUs (AMD EPYC), summing to 3 s.", "HSE06+SOC single point with band energies, 3 runs (18 atoms, 32 k-points, light settings): from 3.3 min (bands at 9 k-points) to 6.3 min (bands at 12 k-points) on 16 vCPUs (Intel Xeon), summing to 15 min.", "r²SCAN+SOC single point with band energies, 4 runs (18 atoms, 48 k-points, bands at 86 k-points): 29 to 56 s each on 16 vCPUs (Intel Xeon), summing to 2.5 min.", "BoltzTraP2, band interpolation and Boltzmann transport, 3 runs (18 atoms, 17 bands): from 41 s (460 irreducible k-points) to 48 s (340 irreducible k-points) on 4 vCPUs (AMD EPYC), summing to 2.2 min.", "BoltzTraP2, band interpolation and search for valleys (18 atoms, 17 bands, 122 irreducible k-points): 4 s on 4 vCPUs (AMD EPYC).", "Together these used 5.3 vCPU-hours."]}}